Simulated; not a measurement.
{"material": "amorphous Ni₅₁Cu₃₀P₁₉", "nominal_atomic_percent": {"Cu": 30.0, "Ni": 51.0, "P": 19.0}, "how_its_cells_were_made": "The learned potential PET-MAD-S 1.6 cooled 6 melts of about 100 atoms (starting temperature 1500 to 1800 K) at 16 to 20 K/ps, with its pressure corrected to DFT's, to 45% of their starting temperature, and then to 300 K in a few ps. VASP, in r²SCAN at one k-point, without spin, then relaxed each glass's atoms and volume at 0 K. So fast a quench leaves more disorder than a real glass has, and the composition may really crystallise or unmix.", "cell": "Number 6 of 6. One cell's values scatter about the glass's.", "atoms_in_the_cell": {"Cu": 31, "Ni": 52, "P": 19}, "structure": {"method": "A learned potential's quench, relaxed in r²SCAN by VASP.", "cubic_cell_side_angstrom": 10.454, "positions_angstrom": {"Cu": [[0.96, 10.43, 3.04], [0.82, 6.42, 1.08], [0.2, 6.58, 3.46], [4.8, 6.02, 1.76], [8.87, 7.4, 10.1], [0.73, 4.36, 2.4], [4.88, 3.91, 0.7], [9.7, 0.56, 1.31], [5.22, 1.99, 2.14], [3.22, 10.02, 4.2], [3.18, 1.98, 0.06], [6.35, 1.86, 5.85], [7.99, 8.87, 8.31], [7.22, 2.21, 3.57], [1.32, 2.38, 3.73], [1.03, 2.13, 1.36], [9.59, 8.83, 3.64], [0.56, 5.36, 5.64], [5.04, 4.14, 3.45], [4.22, 6.09, 7.28], [10.43, 8.6, 1.37], [10.42, 8.87, 7.43], [3.01, 3.47, 2.27], [4.04, 2.04, 4.44], [2.83, 7.7, 0.54], [1.1, 9.1, 5.22], [2.34, 4.61, 7.19], [1.82, 10.09, 8.67], [4.6, 6.37, 9.71], [3.04, 1.09, 2.35], [2.65, 4.29, 4.66]], "Ni": [[4.2, 10.1, 10.11], [7.5, 2.93, 7.83], [7.99, 9.31, 1.1], [7.14, 8.58, 3.7], [9.62, 2.85, 9.94], [6.06, 0.21, 8.18], [9.29, 5.0, 0.79], [7.01, 5.36, 7.04], [9.46, 1.24, 3.69], [2.23, 5.94, 9.16], [3.13, 8.04, 8.64], [7.3, 4.07, 4.94], [5.65, 9.88, 1.71], [8.61, 7.03, 2.15], [5.53, 8.12, 7.72], [9.23, 10.11, 5.72], [6.17, 8.29, 10.15], [0.02, 4.2, 7.91], [5.01, 3.6, 7.01], [4.11, 6.44, 4.67], [3.93, 1.51, 8.21], [9.23, 2.94, 2.05], [1.66, 2.43, 8.48], [8.69, 6.13, 4.92], [1.59, 7.03, 7.03], [7.0, 3.93, 1.83], [6.63, 6.01, 3.36], [9.92, 9.72, 9.68], [1.0, 2.87, 6.1], [2.65, 5.92, 2.75], [1.72, 10.16, 0.64], [6.9, 5.98, 0.45], [7.4, 1.43, 1.19], [4.61, 0.24, 6.1], [1.99, 8.24, 2.9], [2.22, 0.6, 6.48], [6.92, 9.57, 6.09], [3.4, 8.4, 6.16], [8.4, 5.0, 9.01], [9.73, 3.8, 4.3], [6.0, 4.47, 9.07], [4.64, 8.06, 3.01], [8.2, 0.93, 9.32], [8.98, 2.24, 5.93], [0.79, 7.79, 9.4], [3.64, 3.94, 9.12], [1.23, 4.05, 10.31], [10.21, 0.96, 7.68], [5.78, 0.25, 3.96], [6.38, 7.15, 5.57], [9.39, 6.58, 7.35], [5.69, 2.07, 9.81]], "P": [[2.92, 5.19, 0.65], [6.51, 7.66, 1.79], [2.02, 6.99, 4.83], [5.51, 5.09, 5.48], [8.58, 4.98, 2.93], [7.51, 3.32, 10.22], [3.99, 9.8, 7.92], [3.15, 2.59, 6.52], [8.51, 8.05, 5.85], [10.45, 5.76, 9.41], [8.9, 4.39, 6.47], [7.79, 0.09, 2.96], [5.18, 8.84, 5.01], [3.49, 9.47, 1.75], [0.41, 0.94, 5.35], [6.43, 0.03, 10.27], [6.84, 6.66, 8.79], [0.5, 1.16, 9.79], [7.95, 0.79, 7.18]]}}, "density": {"method": "The volume that VASP's r²SCAN gave after the learned potential's quench.", "known_error": "Against 31 measured amorphous metals it was 3% high on average, and its root-mean-square error in a change was 9%.", "g_per_cm3": 8.16}, "resistivity": {"method": "Calculated by the Kubo–Greenwood formula, in r²SCAN without spin, by our plane-wave PAW DFT code, at 500 eV on a shifted 3×3×3 mesh. The formula's delta function is broadened to a half-width of 0.1 eV at 1/e of its height. The conductivity is averaged over the axes. The structure is VASP's relaxed one, with no thermal motion, so the temperature enters only by the Fermi function. Spin–orbit coupling, localisation beyond the cell, and a real sample's impurities, voids and surfaces are left out.", "known_error": "It narrowly missed our bar on 93 measured amorphous metals with under 40% of Mn, Fe and Co. It was about 10% low on average, and the root-mean-square error of the logarithm was 26% (32% among films), against 53% for one constant. By a split made afterwards, the 71 that are based on transition metals give 21% against 28%, with 83% of clearly different pairs in the right order, where our bar is 85%. All ten that measure over 300 µΩ cm came out at 0.4 to 0.7 of that. Only one of the 93 held nitrogen, and none was a boride or phosphide of an early transition metal.", "at_300_k_microohm_cm": 132.0, "at_other_broadenings_microohm_cm": {"0.05 eV": 137.0, "0.2 eV": 131.0, "0.4 eV": 138.0}, "notes_on_the_results": {"cautions": ["Among the checked alloys that were calculated at 100 to 200 µΩ cm, one constant did as well as this method (22%), so a small difference from another such alloy may not be real."]}}, "density_of_states": {"method": "Our sums over the same levels, in r²SCAN without spin, by our plane-wave PAW DFT code, each broadened by exp(−x²/s²) with s = 0.15 eV, and counting both spins.", "known_error": "It wasn't checked against measurements. A measured Sommerfeld coefficient is larger than the bare one, by the electrons' coupling to vibrations and spins.", "at_the_fermi_level_per_ev_and_atom": 0.51}, "run_times": ["r²SCAN ground state and Kubo–Greenwood sums in our DFT code (102 atoms): 209 s on 16 vCPUs (AMD EPYC)."]}